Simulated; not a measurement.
{"formula": "CsYVCl6", "space_group": "P312", "property": "band gap", "method": {"name": "HSE06, without phonons or spin–orbit coupling", "program": "dft", "known_error": "In our tests on 44 magnetic insulators of 3d metals, HSE06 missed the measured gap, mostly an edge of absorption, by 0.7 eV on average, and was usually too wide."}, "notes": ["The least direct gap is taken within one spin.", "HSE06's band edges were sought on its k-mesh, at points where the ground state's bands lie at or near their edges, and where its own levels pointed to a narrower gap. So a place that symmetry doesn't fix is usually taken from those bands, and is only rough.", "Excitations within a partly filled d shell can absorb light far below this gap.", "Coordinates of k are in the reciprocal axes of the conventional cell.", "The remaining notes are on the crystal's structure and ground state.", "r²SCAN+U+rVV10 can choose the wrong magnetic order, or give one to a crystal that really has none."], "caution": "The crystal's structure or ground state is in some doubt; see the notes after the results.", "values": {"band_gap_eV": 4.15, "gap_type": "between opposite spins", "valence_top_at": "M", "conduction_bottom_at": "near k = (0.33, 0.33, 0.37)", "least_direct_gap_eV": 4.32, "least_direct_gap_at": "near k = (0.33, 0.33, 0.33)", "sizes_of_the_largest_moments_within_atomic_spheres_μB": {"V": 2.51}}, "structure": {"cell": {"a": 6.61, "c": 7.81}, "sites": [["Cs", "1a", 0, 0, 0], ["Y", "1d", "1/3", "2/3", 0.5], ["V", "1f", "2/3", "1/3", 0.5], ["Cl", "6l", 0.3721, 0.0154, 0.3115]], "relaxed_in": "r²SCAN+U+rVV10 (U = 1 eV on V)", "starting_structure": "a calculated one from the Alexandria database"}, "ground_state": {"method": "r²SCAN+U+rVV10", "program": "dft", "energy_above_hull_meV_per_atom": 52, "band_gap_eV": 3.27, "magnetic_order": "ferromagnetic", "kind_of_order_is_decided_in_this_method": false}, "notes_on_the_results": {"notes": ["The valence top is in the majority spin, and the conduction bottom in the other.", "The remaining notes are on the crystal's structure and ground state.", "The magnetic order is undecided, since the lowest states are too close to rank with confidence."]}, "run_times": {"this_property": ["HSE06 single point with band energies (9 atoms, 3×3×3 k-mesh, bands at 4 k-points, spin-polarised): 61 s on 16 vCPUs (Intel Xeon)."]}}